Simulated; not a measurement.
{"material": "amorphous SiO₂/largely crystalline HfO₂ with an oxide layer of Te", "family": "dipole layers between amorphous silica and largely crystalline hafnia", "design": {"dopant": "Te", "codopant": null, "share": 50}, "added_cations_1e14_per_cm2": {"Te": 7.26}, "method": "Learned potentials made this structure. NEP89 quenched the two films, and PET-MAD relaxed them, and then, with every mass set to 25 u, melted the middle of the stack at 5000 K, held it at 3200 K for 4.5 ps, cooled it to 1400 K in 9 ps and then to 100 K, and relaxed it. r²SCAN at 500 eV (PAW, Γ point, dipole correction) then relaxed it for up to 12 steps, towards 0.12 eV/Å. Atoms tagged 0 stayed where the potentials put them, and those tagged 2 moved as one body. The undoped stacks' and crystalline oxides' values were calculated beforehand in the DFT code, with the same PAW files. A threshold shift is the vacuum step of a blank, which is the same stack with a layer of HfO₂, less this stack's.", "check_against_measurements": "This method missed its check: for six elements, differences between mean shifts were 0.32 V off, where 0.25 was allowed and predicting no change gives 0.44. That supports a large change's direction, and not its size. The other quantities are unchecked. No measured shift was compared for Te.", "limits": "There is no silicon channel, gate metal or fixed charge, and the layer was put at the interface by hand. The potentials have no explicit long-range electrostatics. PET-MAD's energies favour large dipoles more than r²SCAN's do, so it probably exaggerates differences between layers. The slab's free faces can set its gap. The melt's height is fixed by an assumed volume for each oxide, which the added thickness mostly repeats.", "note": "This is one small glass. Its step scatters from glass to glass by 0.6 to 1.2 V, depending on the layer, so only the mean of many is a prediction. A state's shares are as the DFT code divides it among the atoms, and another division would give other shares.", "zero_of_the_shifts": "The blank only adds HfO₂ to HfO₂, which should shift nothing, yet its vacuum step lies 0.26 ± 0.05 V from that of the stack with no layer, for an unknown cause. So the zero of these shifts is unsure by about that much, and those from the blank were mostly more negative than the measured ones.", "threshold_shift_of_all_cells_V": {"mean": -0.907, "standard_error": 0.072, "cells": 128, "mean_from_the_stack_with_no_layer": -0.642}, "r2SCAN": {"vacuum_step_hafnia_less_silica_eV": -0.987, "slab_gap_eV": 2.195, "highest_filled_state_shares": {"Si": 0.0, "O": 0.71, "Hf": 0.06, "Te": 0.24}, "lowest_empty_state_shares": {"Si": 0.03, "O": 0.42, "Hf": 0.01, "Te": 0.55}, "threshold_shift_V": -1.095, "largest_force_left_eV_per_angstrom": 0.107, "dopants": {"Te": {"effective_coordination_number": 3.63, "oxygen_bond_angstrom": 1.963, "share_of_its_oxygens_on_Si": 0.44, "share_of_its_oxygens_on_Hf": 0.44}}, "Si_O_Si_bridges": 40, "oxygens_on_one_Si": 17, "O_O_bonds": 0}, "structure_from_the_learned_potentials": {"cell_angstrom": [10.5, 10.5, 30.0], "elements": "Si Si Si O O Si O Si O O O O O Si O Si O Si O O O Si O O Si O O O O O Si Si Si O Si Si O Si O O O O Si O Si O O O O O Si Si O O O Si Si O O O Si O O Si O O O O O O O O Hf O O O Hf O O O O O O O O O O O Hf Hf O O O O Hf O Hf Hf Hf Hf Hf O O O O Hf O Hf O Hf Hf O O O O Hf O O Hf O Hf Hf Hf O O Hf Hf O Hf Hf O O O O Hf O O O O O O O O O O O Te Te O O O O O O O Te Te O O Te O Te O Te O Te O O", "tags": "100000100111101010100010000011111100110000011010001111111110111101101000122212212212222111111221112121211212122211211122211221112212212111221221111111111111111111111111", "positions_angstrom": [[1.469, 8.278, 17.364], [4.351, 6.326, 8.762], [2.448, 8.462, 7.914], [2.838, 4.144, 6.073], [7.627, 9.33, 5.216], [5.653, 1.527, 7.663], [5.031, 0.874, 8.963], [7.677, 0.293, 5.91], [6.146, 0.677, 6.344], [8.618, 7.265, 12.218], [4.629, 3.489, 11.294], [4.014, 6.043, 10.344], [9.092, 8.183, 17.326], [7.079, 5.138, 6.016], [9.75, 8.347, 10.035], [1.261, 4.443, 6.323], [1.151, 6.689, 16.8], [0.442, 7.311, 6.264], [4.83, 9.248, 10.43], [1.574, 8.473, 6.53], [0.241, 3.421, 5.522], [9.214, 2.897, 5.838], [6.124, 8.995, 12.748], [8.537, 1.519, 5.179], [8.112, 7.9, 5.846], [5.745, 7.101, 8.604], [7.882, 7.853, 7.467], [10.353, 6.924, 7.715], [5.19, 2.536, 19.17], [9.541, 1.759, 12.175], [0.24, 7.391, 9.232], [9.942, 2.099, 10.616], [8.398, 7.879, 10.754], [0.539, 6.02, 10.036], [7.291, 6.694, 8.456], [4.309, 4.074, 6.752], [6.198, 0.83, 11.392], [9.497, 7.947, 13.414], [3.362, 9.729, 8.261], [4.557, 2.524, 7.064], [8.149, 4.062, 5.454], [8.451, 0.153, 7.328], [8.473, 1.536, 8.196], [10.087, 3.674, 10.242], [3.998, 10.366, 9.617], [7.405, 5.312, 7.608], [1.533, 8.341, 9.221], [3.285, 7.091, 7.828], [7.002, 2.208, 8.266], [9.685, 7.836, 5.411], [6.124, 9.702, 11.294], [6.492, 6.19, 17.808], [7.939, 6.566, 9.902], [0.929, 1.556, 10.332], [10.021, 0.632, 14.622], [10.0, 0.422, 13.034], [1.927, 1.272, 11.558], [8.93, 1.282, 9.705], [5.31, 10.06, 19.298], [4.376, 4.826, 8.186], [3.554, 4.632, 11.022], [7.402, 9.118, 10.531], [4.42, 1.591, 13.587], [0.822, 4.508, 9.538], [0.984, 4.418, 7.943], [3.185, 0.65, 10.799], [2.034, 2.584, 12.586], [9.368, 2.627, 7.436], [9.82, 0.799, 17.616], [7.318, 6.586, 5.281], [1.026, 5.926, 5.686], [5.529, 4.662, 5.826], [1.352, 9.738, 20.709], [3.835, 6.338, 22.998], [6.322, 1.092, 24.757], [3.835, 9.838, 23.0], [6.614, 2.919, 20.674], [6.364, 6.338, 22.8], [1.117, 6.334, 22.822], [5.215, 4.623, 20.918], [6.321, 4.589, 24.755], [3.523, 1.084, 24.818], [5.224, 1.15, 21.223], [8.762, 8.086, 24.821], [1.077, 4.585, 24.778], [6.322, 8.094, 24.75], [9.091, 2.831, 23.006], [0.009, 0.95, 20.941], [6.831, 9.789, 20.71], [3.989, 8.239, 19.361], [5.264, 8.07, 21.134], [2.484, 4.44, 20.757], [2.938, 7.622, 14.822], [6.364, 9.845, 22.796], [2.374, 6.335, 24.401], [7.877, 6.04, 18.784], [1.559, 6.283, 20.716], [9.259, 4.56, 19.666], [10.209, 1.083, 23.301], [9.162, 1.317, 19.373], [7.615, 9.836, 24.385], [2.567, 8.143, 20.907], [1.118, 9.836, 22.82], [0.698, 8.066, 13.403], [3.274, 6.312, 19.433], [2.373, 2.834, 24.401], [7.814, 7.888, 20.819], [10.206, 4.583, 23.303], [6.968, 1.122, 14.039], [7.615, 6.336, 24.388], [2.374, 9.835, 24.402], [9.091, 9.834, 23.004], [10.478, 8.188, 21.133], [7.336, 10.439, 16.4], [6.366, 2.834, 22.798], [1.345, 2.773, 20.732], [7.973, 2.988, 19.114], [3.427, 8.921, 12.772], [7.614, 2.832, 24.387], [3.522, 8.085, 24.817], [4.953, 4.588, 23.282], [3.879, 4.333, 19.159], [6.506, 6.368, 20.719], [1.119, 2.829, 22.819], [3.837, 2.836, 23.002], [9.304, 7.942, 19.373], [9.332, 10.095, 16.214], [2.753, 2.463, 19.15], [4.952, 8.089, 23.279], [4.954, 1.088, 23.281], [0.85, 9.183, 16.171], [1.078, 8.087, 24.778], [8.761, 4.582, 24.819], [7.764, 4.685, 21.021], [10.207, 8.086, 23.303], [7.666, 1.162, 20.887], [2.606, 4.448, 17.533], [2.566, 1.027, 21.167], [1.078, 1.087, 24.778], [8.764, 1.082, 24.82], [0.02, 4.54, 21.249], [9.092, 6.335, 23.009], [3.521, 4.587, 24.816], [1.724, 4.523, 14.941], [3.074, 8.182, 17.512], [2.931, 5.169, 12.52], [3.973, 1.059, 19.76], [1.333, 4.317, 13.088], [2.835, 10.095, 19.186], [0.748, 8.728, 18.78], [2.224, 4.072, 10.247], [1.103, 0.21, 12.511], [9.665, 6.307, 14.176], [0.001, 6.196, 19.343], [10.49, 2.976, 19.262], [1.996, 9.199, 14.191], [2.745, 5.747, 16.211], [5.48, 4.957, 17.957], [6.964, 6.562, 16.292], [9.003, 6.647, 15.98], [8.47, 9.823, 19.429], [4.803, 8.013, 13.743], [5.019, 9.326, 15.157], [5.853, 0.595, 15.453], [8.76, 8.338, 14.906], [5.819, 2.271, 12.6], [5.802, 7.336, 18.762], [9.256, 9.538, 12.742]]}, "structure_after_r2SCAN": {"cell_angstrom": [10.5, 10.5, 30.0], "elements": "Si Si Si O O Si O Si O O O O O Si O Si O Si O O O Si O O Si O O O O O Si Si Si O Si Si O Si O O O O Si O Si O O O O O Si Si O O O Si Si O O O Si O O Si O O O O O O O O Hf O O O Hf O O O O O O O O O O O Hf Hf O O O O Hf O Hf Hf Hf Hf Hf O O O O Hf O Hf O Hf Hf O O O O Hf O O Hf O Hf Hf Hf O O Hf Hf O Hf Hf O O O O Hf O O O O O O O O O O O Te Te O O O O O O O Te Te O O Te O Te O Te O Te O O", "tags": "100000100111101010100010000011111100110000011010001111111110111101101000122212212212222111111221112121211212122211211122211221112212212111221221111111111111111111111111", "positions_angstrom": [[1.542, 7.953, 17.509], [4.351, 6.326, 8.762], [2.448, 8.462, 7.914], [2.838, 4.144, 6.073], [7.627, 9.33, 5.216], [5.653, 1.527, 7.663], [5.045, 0.848, 8.95], [7.677, 0.293, 5.91], [6.146, 0.677, 6.344], [8.706, 7.126, 12.262], [4.742, 3.485, 11.237], [4.013, 6.02, 10.334], [9.24, 7.907, 17.41], [7.079, 5.138, 6.016], [9.78, 8.269, 10.082], [1.261, 4.443, 6.323], [1.159, 6.466, 16.772], [0.442, 7.311, 6.264], [4.904, 9.214, 10.424], [1.574, 8.473, 6.53], [0.241, 3.421, 5.522], [9.214, 2.897, 5.838], [6.146, 9.056, 12.825], [8.537, 1.519, 5.179], [8.112, 7.9, 5.846], [5.745, 7.101, 8.604], [7.882, 7.853, 7.467], [10.353, 6.924, 7.715], [5.41, 2.461, 19.388], [9.6, 1.586, 12.206], [0.265, 7.336, 9.248], [9.991, 1.991, 10.656], [8.442, 7.804, 10.831], [0.573, 5.958, 10.029], [7.291, 6.694, 8.456], [4.309, 4.074, 6.752], [6.19, 0.818, 11.38], [9.563, 7.767, 13.524], [3.362, 9.729, 8.261], [4.557, 2.524, 7.064], [8.149, 4.062, 5.454], [8.451, 0.153, 7.328], [8.473, 1.536, 8.196], [10.176, 3.568, 10.278], [4.043, 10.32, 9.624], [7.405, 5.312, 7.608], [1.54, 8.312, 9.219], [3.285, 7.091, 7.828], [7.002, 2.208, 8.266], [9.685, 7.836, 5.411], [6.161, 9.686, 11.347], [6.579, 5.765, 17.918], [7.93, 6.55, 9.906], [0.956, 1.405, 10.355], [10.159, 0.41, 14.696], [10.067, 0.256, 13.093], [1.955, 1.125, 11.588], [8.939, 1.273, 9.7], [5.638, 9.359, 19.469], [4.376, 4.826, 8.186], [3.6, 4.583, 11.014], [7.459, 9.062, 10.645], [4.721, 1.857, 13.674], [0.874, 4.44, 9.555], [0.984, 4.418, 7.943], [3.232, 0.564, 10.817], [2.151, 2.415, 12.602], [9.368, 2.627, 7.436], [9.915, 0.447, 17.787], [7.318, 6.586, 5.281], [1.026, 5.926, 5.686], [5.529, 4.662, 5.826], [1.541, 9.331, 20.865], [3.977, 5.931, 23.174], [6.464, 0.684, 24.933], [3.977, 9.43, 23.176], [6.744, 2.515, 20.841], [6.506, 5.931, 22.976], [1.259, 5.927, 22.998], [5.344, 4.295, 21.18], [6.463, 4.182, 24.931], [3.664, 0.677, 24.994], [5.312, 0.743, 21.302], [8.904, 7.678, 24.997], [1.218, 4.177, 24.954], [6.464, 7.687, 24.926], [9.233, 2.424, 23.182], [0.156, 0.554, 21.162], [6.986, 9.368, 20.877], [4.169, 7.826, 19.672], [5.405, 7.608, 21.376], [2.62, 4.077, 21.028], [3.128, 7.743, 15.067], [6.506, 9.438, 22.972], [2.516, 5.928, 24.577], [8.014, 5.551, 18.797], [1.677, 5.895, 20.916], [9.407, 4.151, 19.797], [10.351, 0.676, 23.477], [9.316, 0.916, 19.601], [7.757, 9.429, 24.561], [2.691, 7.727, 21.218], [1.26, 9.429, 22.996], [0.772, 7.939, 13.64], [3.408, 5.939, 19.731], [2.515, 2.426, 24.577], [7.973, 7.444, 20.942], [10.348, 4.175, 23.479], [7.201, 1.248, 13.938], [7.756, 5.928, 24.564], [2.515, 9.428, 24.578], [9.233, 9.426, 23.18], [10.613, 7.767, 21.289], [7.521, 10.443, 16.254], [6.508, 2.427, 22.974], [1.532, 2.388, 20.882], [8.141, 2.562, 19.296], [3.476, 8.93, 12.951], [7.756, 2.425, 24.563], [3.664, 7.678, 24.993], [5.095, 4.18, 23.458], [4.013, 3.997, 19.36], [6.647, 5.934, 20.904], [1.261, 2.422, 22.995], [3.979, 2.429, 23.178], [9.448, 7.55, 19.527], [9.451, 9.866, 16.31], [2.88, 2.278, 19.306], [5.094, 7.682, 23.455], [5.096, 0.68, 23.457], [1.054, 9.023, 16.372], [1.22, 7.679, 24.954], [8.902, 4.175, 24.995], [7.917, 4.296, 21.158], [10.349, 7.678, 23.479], [7.807, 0.76, 21.06], [2.654, 4.34, 17.758], [2.715, 0.64, 21.142], [1.22, 0.68, 24.954], [8.906, 0.674, 24.996], [0.133, 4.159, 21.418], [9.234, 5.928, 23.185], [3.663, 4.18, 24.992], [2.055, 4.228, 14.991], [3.131, 7.531, 17.702], [2.991, 5.045, 12.512], [4.144, 0.694, 19.666], [1.501, 4.131, 13.24], [2.992, 9.474, 19.398], [0.842, 8.361, 18.928], [2.296, 3.995, 10.205], [1.148, 0.051, 12.527], [9.706, 6.144, 14.247], [0.137, 5.804, 19.48], [10.645, 2.567, 19.443], [2.022, 9.149, 14.39], [2.906, 5.634, 16.502], [5.468, 4.62, 17.84], [7.027, 6.345, 16.438], [9.026, 6.428, 16.072], [8.664, 9.424, 19.618], [4.881, 8.163, 13.977], [5.063, 9.662, 15.185], [6.102, 0.82, 15.4], [8.787, 8.146, 15.007], [6.041, 2.364, 12.501], [5.916, 6.772, 19.024], [9.325, 9.363, 12.83]]}, "run_times": ["melt and quench of 2 cells with the learned potential PET-MAD, 64 runs (168 atoms): 2,813 to 6,024 s each on 4 vCPUs (AMD EPYC, Intel Xeon).", "r²SCAN relaxation, 128 runs (168 atoms): 122 to 810 s each on 16 vCPUs (AMD EPYC, Intel Xeon).", "HSE06 single point, 4 runs (168 atoms): 427 to 714 s each on 16 vCPUs (AMD EPYC, Intel Xeon)."]}